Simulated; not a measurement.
{"formula": "Bi2MgTiO6", "space_group": "P2_1/c", "property": "relaxed structure and formation energy", "method": {"name": "r²SCAN", "program": "dft", "known_error": "On oxides and halides in our tests, it missed measured formation enthalpies by 0.07 eV per atom and volumes by 1% on average. Its competing phases and elements may have used any of our builds. Put on one zero, their energies agreed within 0.13 meV per atom in nine of ten, but about one magnetic run in fifty ended in another state."}, "notes": ["A learned potential took the relaxation's first steps, and DFT finished it. No distortion of lower symmetry was looked for, except any that an order of spins or orbitals brings, so the crystal may be unstable against one.", "The values with spin–orbit coupling rest on a further run, with no atom moved. All the others leave it out. In our tests on four compounds of Pb, formation energies lay 0.12 eV per atom below measured enthalpies on average without the coupling, and 0.03 below with it.", "The hull is built from a list of measured and predicted phases of these elements, in the same method. Most of those were relaxed by a learned potential and then loosely by DFT, which in a few left the potential's cell as it was.", "In our tests the cohesive energies of 22 transition metals missed by 0.4 eV per atom on average, and a compound carries its elements' errors in proportion.", "Without spin–orbit coupling, which lowers free atoms of Tl, Pb, Bi and Po, the cohesive energy is too high.", "A label such as O1 counts that element's sites, in the structure's order.", "With spin–orbit coupling a gap in r²SCAN is usually too narrow, so it needn't be nearer the real one than the gap without."], "values": {"formation_energy_eV_per_atom": -2.233, "energy_above_hull_meV_per_atom": 33, "cohesive_energy_eV_per_atom": 5.03, "band_gap_eV": 2.55, "gap_is_direct": false, "least_direct_gap_eV": 2.75, "density_g_per_cm3": 8.08, "volume_Å3_per_atom": 12.05, "magnetic_order": "none", "formation_energy_with_spin_orbit_eV_per_atom": -2.133, "band_gap_with_spin_orbit_eV": 2.23, "least_direct_gap_with_spin_orbit_eV": 2.47, "dimensions_of_bonding": 3, "is_polar": false, "nearest_neighbours_Å": {"Ti–O": 1.98, "Mg–O": 2.08, "Bi–O": 2.27}, "neighbours": {"Bi": "8 O at 2.27 to 2.73 Å [2 more O at 3.24 to 3.32 Å]", "Mg": "6 O (2 at 2.08 and 4 at 2.11 Å) [MgO₆ octahedron]", "Ti": "6 O at 1.98 Å [TiO₆ octahedron]", "O1": "1 Ti at 1.98 Å, 1 Mg at 2.11 Å and 3 Bi (1 at 2.33, 1 at 2.69 and 1 at 2.70 Å)", "O2": "1 Ti at 1.98 Å, 1 Mg at 2.11 Å and 3 Bi (1 at 2.34, 1 at 2.68 and 1 at 2.73 Å)", "O3": "1 Ti at 1.98 Å, 1 Mg at 2.08 Å and 2 Bi at 2.27 and 2.47 Å"}, "shortest_distances_of_other_pairs_Å": {"Bi–Mg": 3.22, "Bi–Ti": 3.23, "Bi–Bi": 3.87, "Mg–Ti": 3.91}, "lowest_mixture_of_other_formulas": [{"formula": "Bi12TiO20", "space_group": "I23", "share_of_atoms": 0.55, "formation_energy_eV_per_atom": -1.485, "structure_is_from": "the Materials Project"}, {"formula": "MgTiO3", "space_group": "R-3", "share_of_atoms": 0.417, "formation_energy_eV_per_atom": -3.241, "structure_is_from": "the Materials Project"}, {"formula": "MgO", "space_group": "Fm-3m", "share_of_atoms": 0.033, "formation_energy_eV_per_atom": -2.973, "structure_is_from": "the Materials Project"}], "energy_above_that_mixture_meV_per_atom": 33}, "structure": {"cell": {"a": 5.44, "b": 5.672, "c": 9.497, "beta": 124.65}, "sites": [["Bi", "4e", 0.2407, 0.0471, 0.7487], ["Mg", "2a", 0, 0, 0], ["Ti", "2d", 0.5, 0, 0.5], ["O", "4e", 0.1567, 0.1891, 0.4544], ["O", "4e", 0.2662, 0.7078, 0.4509], ["O", "4e", 0.3543, 0.0293, 0.2566]], "relaxed_in": "r²SCAN", "before_relaxation": {"source": "a calculated one from the Alexandria database", "space_group": "P2_1/c", "cell": {"a": 5.486, "b": 5.735, "c": 9.57, "beta": 124.7}, "sites": [["Bi", "4e", 0.2393, 0.0517, 0.7489], ["Mg", "2a", 0, 0, 0], ["Ti", "2d", 0.5, 0, 0.5], ["O", "4e", 0.1561, 0.1891, 0.4533], ["O", "4e", 0.2649, 0.7077, 0.4495], ["O", "4e", 0.3556, 0.0311, 0.2567]]}}, "notes_on_the_results": {"notes": ["Through its 8 O, Bi shares faces with 1 Mg and 1 Ti, edges with 4 Bi, 2 Mg and 2 Ti, and corners with 6 Bi, 1 Mg and 1 Ti. Through its 6 O, Mg shares faces with 2 Bi, edges with 4 Bi, and corners with 2 Bi and 6 Ti. Through its 6 O, Ti shares faces with 2 Bi, edges with 4 Bi, and corners with 2 Bi and 6 Mg.", "The formation energy is relative to rhombohedral Bi, hcp Mg, ω-Ti (lower in r²SCAN than its usual form) and O₂ molecules.", "Another structure of this formula, one from the Materials Project in space group R3, lies 19 meV per atom below the crystal. That structure has a formation energy of −2.252 eV per atom and 12.6 Å³ per atom, and is listed with 10 atoms in its primitive cell. On its own mesh of k-points, that structure's gap is 3.2 eV in r²SCAN.", "No moments survive from a start with parallel spins.", "The band gap is indirect, from a point near k = (0, 0.33, 0) to the zone-boundary point k = (0.5, 0, 0). The least direct gap lies at Γ. Here k is in the reciprocal axes of the conventional cell.", "Without spin–orbit coupling, a wide gap in r²SCAN of an oxide of Bi is typically within about 10% of the measured edge of absorption."]}, "run_times": {"relaxation_and_ground_state": ["The learned potential PET-MAD, first guess at the structure, which DFT may not use (20 atoms): 17 s on 4 vCPUs (AMD EPYC).", "r²SCAN single point, 2 runs (20 atoms): 8 s (24 k-points) and 17 s (36 k-points, spin-polarised) on 4 vCPUs (AMD EPYC).", "r²SCAN single point (20 atoms, 168 k-points): 9 s on 16 vCPUs (AMD EPYC).", "r²SCAN relaxation (20 atoms, 36 k-points, 8 steps): 9 s on 16 vCPUs (AMD EPYC).", "r²SCAN single point with band energies, 2 runs (20 atoms, 36 k-points): 7 s (bands at 37 k-points) and 9 s (bands at 93 k-points) on 16 vCPUs (AMD EPYC).", "r²SCAN+SOC single point with band energies, 2 runs (20 atoms, 24 k-points): 12 s (bands at 14 k-points) and 14 s (with a search for the band edges over many further k-points) on 16 vCPUs (AMD EPYC).", "Together these used 19 vCPU-minutes."]}}